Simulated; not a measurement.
{"formula": "TiV2Sn", "space_group": "Ama2", "property": "plasma frequency and Fermi velocity", "method": {"name": "r²SCAN", "program": "The DFT code and BoltzTraP2 26.3.1", "known_error": "In our tests on 28 metals, its plasma frequencies missed the measured ones by 13% in the median and were mostly too high, most of all in the magnets Fe and FeSn, at 1.7 and 2.6 times the measured."}, "notes": ["BoltzTraP2 interpolated the bands from 590 irreducible k-points. The sums over the Fermi surface are at 300 K, without spin–orbit coupling, averaged over magnetic domains. The plasma frequency is Drude's, unscreened. All electrons are taken to have one mean free path λ, which isn't calculated. Correlations that make electrons heavier are left out.", "These are the figures of the magnetic order that is given, and can change much with that order.", "The remaining notes are on the crystal's structure and ground state.", "r²SCAN can give a metal moments that are too large, or that the real one lacks, and can choose the wrong order.", "r²SCAN's large moments on V made several metals' volumes over 5% too large in our tests."], "caution": "The crystal's structure or ground state is in some doubt; see the notes after the results.", "values": {"plasma_frequency_eV": 1.31, "rms_fermi_velocity_1e5_m_per_s": 1.26, "resistivity_times_mean_free_path_1e-16_ohm_m2": 38.3, "lowest_plasma_frequency_eV": 1.14, "highest_plasma_frequency_eV": 1.47, "resistivity_times_mean_free_path_along_best_axis_1e-16_ohm_m2": 30.7, "resistivity_times_mean_free_path_along_worst_axis_1e-16_ohm_m2": 50.3}, "structure": {"cell": {"a": 5.075, "b": 7.208, "c": 7.24}, "sites": [["Ti", "4b", 0.25, 0.125, 0], ["V", "4a", 0, 0, 0.3684], ["V", "4b", 0.25, 0.375, 0.2521], ["Sn", "4b", 0.25, 0.2445, 0.6225]], "relaxed_in": "r²SCAN", "starting_structure": "a calculated one from the Open Quantum Materials Database"}, "ground_state": {"method": "r²SCAN", "program": "dft", "energy_above_hull_meV_per_atom": 121, "magnetic_order": "antiferromagnetic"}, "notes_on_the_results": {"notes": ["The plasma frequency is 1.47 eV along b, 1.30 along c and 1.14 along a, with a root mean square of 1.31. On their own k-mesh, these sums have 0.69 states per eV and atom at the Fermi level.", "The resistivity times λ is 30.7 × 10⁻¹⁶ Ω m² along b, 38.8 along c and 50.3 along a, with a harmonic mean of 38.3.", "The remaining notes are on the crystal's structure and ground state.", "The crystal lies 121 meV per atom above another structure of this formula, one from our own calculations in space group Fm-3m.", "In its magnetic order, a distortion strains the crystal by up to 1.9% and shifts atoms by up to 0.06 Å, which is averaged out in the structure that is given."]}, "run_times": {"this_property": ["r²SCAN single point with band energies, 6 runs (16 atoms, 350 k-points, spin-polarised): from 2.3 min (bands at 84 k-points) to 3.6 min (bands at 295 k-points) on 16 vCPUs (Intel Xeon), summing to 18 min.", "BoltzTraP2, band interpolation and Boltzmann transport, 3 runs (16 atoms, 20 bands): from 6 s (590 irreducible k-points) to 8 s (237 irreducible k-points) on 4 vCPUs (Intel Xeon), summing to 21 s.", "Together these used 4.9 vCPU-hours."]}}